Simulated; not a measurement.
{"formula": "C4H2Cl2N2", "space_group": "P2_1/c", "property": "electric field gradients and quadrupole couplings", "method": {"name": "r²SCAN+rVV10", "program": "dft", "known_error": "In our tests on 74 crystals, 83 quadrupole couplings of various elements lay typically 10% from the measured ones, and within 25% four times in five, though small ones can be far off."}, "notes": ["The gradients are for atoms at rest. Vzz is the tensor's principal value of largest size. A coupling is the size of eQVzz/h, for the isotope's tabulated quadrupole moment Q (Stone, IAEA, INDC(NDS)-0833, 2021). A site's number counts its element's sites in the structure's order.", "Our tests had no ²H, and no ¹⁴N in a molecule. Where water or a CH₃, NH₃ or NH₄ group turns, a measured coupling is an average, and can be far smaller.", "The remaining notes are on the crystal's structure and ground state.", "In a crystal of molecules, the gap in r²SCAN+rVV10 was typically 35 to 45% narrower than by G₀W₀ in our tests."], "values": {"sites": {"C1": {"Vzz_1e21_V_per_m2": -3.06, "asymmetry": 0.05}, "C2": {"Vzz_1e21_V_per_m2": 2.59, "asymmetry": 0.42}, "C3": {"Vzz_1e21_V_per_m2": 4.04, "asymmetry": 0.64}, "C4": {"Vzz_1e21_V_per_m2": -2.15, "asymmetry": 0.04}, "H1": {"Vzz_1e21_V_per_m2": 2.7, "asymmetry": 0.06, "isotope": "2H", "quadrupole_coupling_size_MHz": 0.187, "highest_NQR_line_MHz": 0.143}, "H2": {"Vzz_1e21_V_per_m2": 2.71, "asymmetry": 0.04, "isotope": "2H", "quadrupole_coupling_size_MHz": 0.187, "highest_NQR_line_MHz": 0.142}, "N1": {"Vzz_1e21_V_per_m2": -8.72, "asymmetry": 0.04, "isotope": "14N", "quadrupole_coupling_size_MHz": 4.31, "highest_NQR_line_MHz": 3.28}, "N2": {"Vzz_1e21_V_per_m2": -9.3, "asymmetry": 0.13, "isotope": "14N", "quadrupole_coupling_size_MHz": 4.6, "highest_NQR_line_MHz": 3.6}, "Cl1": {"Vzz_1e21_V_per_m2": 34.6, "asymmetry": 0.21, "Vzz_axis": "towards a neighbouring C", "isotope": "35Cl", "quadrupole_coupling_size_MHz": 68.4, "highest_NQR_line_MHz": 34.5}, "Cl2": {"Vzz_1e21_V_per_m2": 34.7, "asymmetry": 0.22, "Vzz_axis": "towards a neighbouring C", "isotope": "35Cl", "quadrupole_coupling_size_MHz": 68.5, "highest_NQR_line_MHz": 34.5}}}, "structure": {"cell": {"a": 7.415, "b": 10.594, "c": 6.897, "beta": 90.76}, "sites": [["C", "4e", 0.0429, 0.1463, 0.2502], ["C", "4e", 0.1012, 0.0252, 0.2949], ["C", "4e", 0.2713, 0.0174, 0.3801], ["C", "4e", 0.3016, 0.2276, 0.3621], ["H", "4e", 0.0186, 0.5574, 0.767], ["H", "4e", 0.3295, 0.5722, 0.9242], ["N", "4e", 0.1409, 0.2511, 0.782], ["N", "4e", 0.3742, 0.1192, 0.4141], ["Cl", "4e", 0.1691, 0.6692, 0.3501], ["Cl", "4e", 0.431, 0.139, 0.9062]], "relaxed_in": "r²SCAN+rVV10", "starting_structure": "a measured one from the Crystallography Open Database"}, "ground_state": {"method": "r²SCAN+rVV10", "program": "dft", "energy_above_hull_meV_per_atom": 240, "magnetic_order": "none"}, "notes_on_the_results": {"notes": ["By Löwdin's projections, Cl1's p orbital along the axis of Vzz holds 1.26 electrons, and the two across it 1.92 each on average; Cl2's p orbital along the axis of Vzz holds 1.27 electrons, and the two across it 1.92 each on average. These counts move charge from anions to cations, so they compare only between sites with like neighbours, and to about 0.03 electron. In our tests such counts followed large changes of a gradient, but not always those of about 10%.", "The remaining notes are on the crystal's structure and ground state.", "Its volume ends 7% smaller than in the measured structure from which it began. The calculation leaves out thermal and zero-point expansion."]}, "run_times": {"this_property": ["r²SCAN+rVV10 single point with electric field gradients (40 atoms, 72 k-points): 22 s on 16 vCPUs (Intel Xeon).", "r²SCAN+rVV10 single point (40 atoms, 72 k-points): 25 s on 16 vCPUs (AMD EPYC).", "Together these used 13 vCPU-minutes."]}}